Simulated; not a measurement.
{"formula": "Ni3P", "space_group": "I-4", "property": "surface energy and work function", "of": {"face": "(1 0 1)", "terminations": ["Ni, with Ni at 0.09 Å and NiP at 0.58 Å beneath it as cut", "P, with Ni at 0.12 Å beneath it as cut"]}, "method": {"name": "r²SCAN on a slab", "program": "dft", "known_error": "In our r²SCAN tests, work functions were 0.2 eV too low on average and up to 0.7 (37 faces of 16 crystals), and five elements' mean surface energies within 21% of measurement; compounds' are untested."}, "notes": ["The slab has no spin, so any moment that Ni would take up at the face is left out.", "The surface stress is rough: in our test on one face of a metal, it went from 0.8 to 1.9 N/m with the mesh and the thickness.", "The cut breaks 48.0 Ni–Ni (2.40 to 2.81 Å) and 18.3 Ni–P (2.19 to 2.26 Å) bonds per nm², for the two new faces together.", "The slab's two sides differ, so its energy and stress are their means, and any pair of numbers is in the order of the terminations.", "The slab is bare and stoichiometric. A learned potential (PET-OMat) chose its cut and starting positions, from which r²SCAN relaxed it, with its middle held. A reconstruction may have been missed, and no other thickness was tried."], "values": {"mean_surface_energy_J_per_m2": 1.89, "work_function_eV": [4.77, 4.96], "mean_tensile_surface_stress_averaged_over_directions_N_per_m": 2.4, "outer_atoms_move_out_from_slab_middle_A": [{"Ni": -0.22}, {"P": -0.01}]}, "structure": {"cell": {"a": 8.866, "c": 4.328}, "sites": [["Ni", "8g", 0.0327, 0.1344, 0.2264], ["Ni", "8g", 0.0768, 0.6118, 0.0084], ["Ni", "8g", 0.1675, 0.7204, 0.4953], ["P", "8g", 0.0487, 0.2149, 0.7309]], "relaxed_in": "r²SCAN", "starting_structure": "a measured one from the Crystallography Open Database", "slab": {"atoms": 48, "thickness_A": 11.7, "surface_cell": {"a": 6.63, "b": 6.63, "gamma": 83.9}}}, "ground_state": {"method": "r²SCAN", "program": "dft", "energy_above_hull_meV_per_atom": 0, "magnetic_order": "none"}, "notes_on_the_results": {"notes": ["Another cut of this face gives 1.92 J/m², as the mean of its two sides."]}, "run_times": {"this_property": ["The learned potential PET-OMat, first guess at the structure, which DFT may not use (16 atoms): 10 s on 4 vCPUs (Intel Xeon).", "The learned potential PET-OMat, screening and relaxations of candidate slabs, 3 runs (at most 112 atoms): from 87 s (1 face) to 4.3 min (15 faces) on 16 vCPUs, summing to 7.8 min.", "r²SCAN relaxation in a fixed cell, 4 runs (cell with vacuum, 5 steps): from 62 s (32 atoms, 81 k-points) to 5.2 min (96 atoms, 18 k-points) on 16 vCPUs (AMD EPYC), summing to 11 min.", "r²SCAN single point, 8 runs: from 79 s (32 atoms, 169 k-points, cell with vacuum) to 5.9 min (96 atoms, 45 k-points, cell with vacuum) on 16 vCPUs (AMD EPYC), summing to 22 min.", "Together these used 11 vCPU-hours.", "These runs were for 4 cuts of its faces together."]}}